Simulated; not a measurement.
{"formula": "CdS", "space_group": "F-43m", "property": "the elastic constants, and the bulk, shear and Young's moduli", "method": {"name": "small strains, starting from the crystal as relaxed in AM05", "program": "VASP 6.6.1", "run_in": "AM05", "as_run": ["VASP strained the relaxed crystal, in AM05."], "in_general": "The cell is strained slightly along each independent direction, its atoms are relaxed, and the elastic constants are read from the stresses, in the ground state's own method and magnetic order. The moduli are Hill's means for a dense polycrystal at 0 K. They say how a perfect crystal gives at first, and nothing of when it yields or breaks. Our DFT code, VASP or ABINIT gives the forces and stresses, and our own scripts fit the constants to them. Outside our DFT code they also relax the atoms, and they correct VASP's stress for its cutoff."}, "notes": ["VASP strained the relaxed crystal, in AM05."], "values": {"bulk_modulus_in_GPa": 58, "shear_modulus_in_GPa": 19, "Young's_modulus_in_GPa": 51}, "structure": {"cell": {"a": 5.844}, "sites": [["Cd", "4a", 0, 0, 0], ["S", "4c", 0.25, 0.25, 0.25]], "relaxed_in": "AM05", "starting_structure": "a measured one from the Crystallography Open Database"}, "notes_on_the_results": {"notes": ["Elastic constants in GPa (atoms relaxed under strains of about 1%): C₁₁ = 72.4, C₁₂ = 51.2, C₄₄ = 27.7.", "A polycrystal, by Hill's mean: bulk modulus 58.2 GPa, shear modulus 18.9 GPa, Young's modulus 51.0 GPa, Poisson's ratio 0.35."]}, "run_times": {"this_calculation": ["The learned potential PET-OMat, finite-difference Hessian to precondition DFT's relaxation, 2 runs (2 atoms): 9 s each on 4 vCPUs (AMD EPYC).", "VASP, AM05 relaxation in a fixed cell for the elastic constants, 2 runs (2 atoms, 7×7×7 k-mesh, 3 steps): 28 to 32 s each on 16 vCPUs (AMD EPYC).", "Together these used 17 vCPU-minutes."]}}